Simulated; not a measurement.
{"series": "Loss of OMe from M(OMe)3(OtBu) as a radical, in the gas", "what_changes": "the central atom, M", "about": "These values are gathered from the members' own records, and the series may have further members that aren't given here. A pair of members is compared in the methods that have both. The methods disagree on it if two put it in opposite orders, each by more than any stated margin, and it's otherwise too close to tell if one is within that margin. Signs are counted likewise. A percentage is null where the mean size is within the margin. Agreement between methods doesn't show that they're right.", "quantities": [{"quantity": "the reaction's enthalpy at 298 K, in kJ/mol", "methods_and_checks": [{"for": ["Ti(OMe)3(OtBu)", "Zr(OMe)3(OtBu)", "Hf(OMe)3(OtBu)"], "about": "Single points, in Gaussian bases, on PBE0-D3(BJ) structures, with shared vibrational and spin–orbit terms. CCSD(T) is in a triple-zeta basis, with MP2's correction to quadruple zeta. A member may never have been made. The check that follows covers only the members that are marked as within it. On 30 measured transition metals' bond enthalpies (nearly all to F, Cl or methyl, and none of them to Zr or Hf), ωB97M-V is off by a mean of 18 kJ/mol (4.8%), and passes the marks that were set beforehand."}, {"for": ["Si(OMe)3(OtBu)"], "about": "Single points, in Gaussian bases, on PBE0-D3(BJ) structures, with shared vibrational and spin–orbit terms. CCSD(T) is in a triple-zeta basis, with MP2's correction to quadruple zeta. A member may never have been made. The check that follows covers only the members that are marked as within it. On 36 measured main-group bond enthalpies (nearly all to H, halogens or alkyls, and none of them to Ga or In), ωB97M-V is off by a mean of 10 kJ/mol (3.1%), and passes the marks that were set beforehand."}], "members": [{"member": "Ti(OMe)3(OtBu)", "note": "ωB97M-V's reaction energy is 27 kJ/mol below CCSD(T)'s 414 (both electronic), so the main value is unsure.", "ωB97M-V": 373.3, "PBE0-D3(BJ)": 372.7, "r²SCAN-D4": 394.3, "ωB97M(2)": 392.9, "CCSD(T)": 400.1}, {"member": "Zr(OMe)3(OtBu)", "ωB97M-V": 465.5, "PBE0-D3(BJ)": 447.9, "r²SCAN-D4": 443.1, "ωB97M(2)": 467.7, "CCSD(T)": 472.6}, {"member": "Hf(OMe)3(OtBu)", "ωB97M-V": 483.5, "PBE0-D3(BJ)": 463.1, "r²SCAN-D4": 459.2, "ωB97M(2)": 485.1, "CCSD(T)": 496.2}, {"member": "Si(OMe)3(OtBu)", "ωB97M-V": 522.4, "PBE0-D3(BJ)": 487.7, "r²SCAN-D4": 481.7, "ωB97M(2)": 521.0, "CCSD(T)": 526.6}], "agreement": {"margin": 4.0, "all methods": {"on_each_member's_sign": {"agree": 4, "disagree": 0}, "on_each_pair's_order": {"agree": 6, "disagree": 0}}, "PBE0-D3(BJ) against ωB97M-V": {"on_each_member's_sign": {"agree": 4, "disagree": 0}, "on_each_pair's_order": {"agree": 6, "disagree": 0}, "mean_difference": -18.3, "mean_absolute_difference_as_percent_of_the_mean_size": 4.0, "mean_absolute_difference_in_changes_between_members_as_percent_of_their_mean_size": 22.6}, "r²SCAN-D4 against ωB97M-V": {"on_each_member's_sign": {"agree": 4, "disagree": 0}, "on_each_pair's_order": {"agree": 6, "disagree": 0}, "mean_difference": -16.6, "mean_absolute_difference_as_percent_of_the_mean_size": 5.9, "mean_absolute_difference_in_changes_between_members_as_percent_of_their_mean_size": 40.2}, "ωB97M(2) against ωB97M-V": {"on_each_member's_sign": {"agree": 4, "disagree": 0}, "on_each_pair's_order": {"agree": 6, "disagree": 0}, "mean_difference": 5.5, "mean_absolute_difference_as_percent_of_the_mean_size": 1.3, "mean_absolute_difference_in_changes_between_members_as_percent_of_their_mean_size": 13.7}, "CCSD(T) against ωB97M-V": {"on_each_member's_sign": {"agree": 4, "disagree": 0}, "on_each_pair's_order": {"agree": 6, "disagree": 0}, "mean_difference": 12.7, "mean_absolute_difference_as_percent_of_the_mean_size": 2.8, "mean_absolute_difference_in_changes_between_members_as_percent_of_their_mean_size": 15.8}}}, {"quantity": "the length of the bond that breaks, in Å", "methods_and_checks": ["Relaxed in PBE0-D3(BJ), in the DFT code. On 33 measured gas-phase bond lengths, PBE0-D3(BJ) is off by a mean of 0.009 Å (0.5%), and passes the marks that were set beforehand."], "members": [{"member": "Ti(OMe)3(OtBu)", "PBE0-D3(BJ)": 1.795}, {"member": "Zr(OMe)3(OtBu)", "PBE0-D3(BJ)": 1.927}, {"member": "Hf(OMe)3(OtBu)", "PBE0-D3(BJ)": 1.916}, {"member": "Si(OMe)3(OtBu)", "PBE0-D3(BJ)": 1.628}]}]}